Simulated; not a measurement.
{"formula": "CaMgPuN3", "space_group": "P2_1/m", "property": "electric field gradients and quadrupole couplings", "method": {"name": "r²SCAN", "program": "dft", "known_error": "In our tests on 74 crystals, none a known magnet or with a U, 83 quadrupole couplings lay typically 10% from the measured ones, but small ones can be far off, and in four salts with nearly degenerate d orbitals Fe's Mössbauer splittings were mostly 1.6 to 3 times too large."}, "notes": ["The gradients are for atoms at rest. Vzz is the tensor's principal value of largest size. A coupling is the size of eQVzz/h, for the isotope's tabulated quadrupole moment Q (Stone, IAEA, INDC(NDS)-0833, 2021). A site's number counts its element's sites in the structure's order.", "Spin–orbit coupling is left out, which can move the gradients at and beside Pu. In our tests it moved some heavy elements' by next to nothing, and Bi's in Bi₂Se₃ by over half.", "The gradients are those of the magnetic state, whose order, uneven filling of the orbitals or slight distortion can give a site a gradient or an asymmetry that the structure's symmetry forbids. Where it makes a site's atoms differ, the largest is given. An NQR line leaves out the hyperfine field of that order, which would split it.", "The remaining notes are on the crystal's structure and ground state.", "A partly filled 5f shell has several states in r²SCAN, and a calculation can end in one that is up to 0.1 eV per atom above the lowest, with another gap and another ranking of the magnetic orders. In our tests, r²SCAN's volumes for metals with moments on plutonium ran from 6% too small to 10% too large.", "The ground state's moments on plutonium are the spins alone, without the orbital moments that spin–orbit coupling brings. The real moments on plutonium, and their order, may be quite different, and in many such metals they vanish.", "DFT can miss strong correlation in the 5f bands of plutonium, so the real states at the Fermi level may be quite different.", "r²SCAN can give a metal moments that are too large, or that the real one lacks, and can choose the wrong order."], "caution": "Some of these results are doubtful; see the notes after them.", "structure": {"cell": {"a": 5.838, "b": 3.418, "c": 8.026, "beta": 91.72}, "sites": [["Ca", "2e", 0.0816, 0.25, 0.1766], ["Mg", "2e", 0.7583, 0.25, 0.4968], ["Pu", "2e", 0.415, 0.25, 0.8141], ["N", "2e", 0.1072, 0.25, 0.6617], ["N", "2e", 0.4339, 0.25, 0.3305], ["N", "2e", 0.7113, 0.25, 0.0088]], "relaxed_in": "r²SCAN", "starting_structure": "a calculated one from the Alexandria database"}, "values": {"sites": {"Ca": {"Vzz_1e21_V_per_m2": -2.51, "asymmetry": 0.09, "isotope": "43Ca", "quadrupole_coupling_size_MHz": 2.48, "highest_NQR_line_MHz": 0.531}, "Mg": {"Vzz_1e21_V_per_m2": 0.32, "asymmetry": 0.95, "isotope": "25Mg", "quadrupole_coupling_size_MHz": 1.54, "highest_NQR_line_MHz": 0.41}, "Pu": {"Vzz_1e21_V_per_m2": null}, "N1": {"Vzz_1e21_V_per_m2": 0.34, "asymmetry": 0.44, "Vzz_axis": "at 78° to its shortest bond (to Pu)", "isotope": "14N", "quadrupole_coupling_size_MHz": 0.169, "highest_NQR_line_MHz": 0.146}, "N2": {"Vzz_1e21_V_per_m2": -0.64, "asymmetry": 0.82, "Vzz_axis": "at 77° to its shortest bond (to Pu)", "isotope": "14N", "quadrupole_coupling_size_MHz": 0.315, "highest_NQR_line_MHz": 0.3}, "N3": {"Vzz_1e21_V_per_m2": 0.73, "asymmetry": 0.46, "Vzz_axis": "at 39° to its shortest bond (to Pu)", "isotope": "14N", "quadrupole_coupling_size_MHz": 0.361, "highest_NQR_line_MHz": 0.313}}}, "ground_state": {"method": "r²SCAN", "program": "dft", "energy_above_hull_meV_per_atom": 60, "magnetic_order": "ferromagnetic"}, "notes_on_the_results": {"notes": ["In 10²¹ V/m², Vzz comes out as +30.4 (asymmetry 0.69) at Pu. That isn't given as a value, since the f shell may be partly filled, and this calculation can't be relied on for which of its orbitals are filled.", "By Löwdin's projections, N1's p orbital along the axis of Vzz holds 1.45 electrons, and the two across it 1.45 each on average; N2's p orbital along the axis of Vzz holds 1.45 electrons, and the two across it 1.40 each on average; N3's p orbital along the axis of Vzz holds 1.30 electrons, and the two across it 1.35 each on average. These counts move charge from anions to cations, so they compare only between sites with like neighbours, and to about 0.03 electron. In our tests an imbalance of under 0.2 electron followed the gradient poorly.", "At Ca and Mg, a coarser mesh of k-points may change the gradient by up to a quarter, or by 0.04 × 10²¹ V/m² where it is small.", "Where the asymmetry is near 1, Vzz's sign and axis say little.", "The remaining notes are on the crystal's structure and ground state.", "The ground state's bands, in r²SCAN, touch or overlap only slightly, and that functional can close a real gap."]}, "run_times": {"this_property": ["r²SCAN single point with electric field gradients, 2 runs (12 atoms, spin-polarised): 60 s (540 k-points) and 1.9 min (1,176 k-points) on 16 vCPUs (Intel Xeon).", "r²SCAN single point (12 atoms, 576 k-points, spin-polarised): 37 s on 16 vCPUs (AMD EPYC).", "Together these used 57 vCPU-minutes."]}}